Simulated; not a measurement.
{"formula": "Na3MnRh3O8", "space_group": "R-3m", "property": "refractive index and optical absorption", "method": {"name": "r²SCAN+U by independent particles, moved to HSE06's gap, without excitons, local fields, phonons or spin–orbit coupling", "program": "dft", "known_error": "We have no test on magnets, and in our tests on 54 other crystals with direct gaps over 1.2 eV, it missed the refractive index measured below the gap by 3% on average."}, "notes": ["The onsets share the error of HSE06's gap. In our tests on 44 magnetic insulators of 3d metals, HSE06 missed the measured gap, mostly an edge of absorption, by 0.7 eV on average, and was usually too wide.", "The remaining notes are on the crystal's structure and ground state.", "In our tests on oxides, the gap in r²SCAN with a U missed measured ones by 0.5 eV on average, and was about as often too wide as too narrow.", "r²SCAN+U can choose the wrong magnetic order, or give one to a crystal that really has none."], "caution": "Some of these results are doubtful; see the notes after them.", "structure": {"cell": {"a": 6.054, "c": 15.956}, "sites": [["Na", "9d", 0.5, 0, 0.5], ["Mn", "3a", 0, 0, 0], ["Rh", "9e", 0.5, 0, 0], ["O", "6c", 0, 0, 0.2664], ["O", "18h", 0.1567, 0.8433, 0.0636]], "relaxed_in": "r²SCAN+U (U = 1.7 eV on Mn)", "starting_structure": "a calculated one from the Alexandria database"}, "values": {"refractive_index_at_long_wavelengths": 2.32, "electronic_permittivity": 5.36, "refractive_index_at_589_nm": 2.49, "refractive_index_at_589_nm_by_polarisation": {"across c": 2.65, "along c": 2.12}, "birefringence_at_long_wavelengths": 0.407, "birefringence_at_589_nm": 0.525, "abbe_number": null, "onset_of_direct_absorption_at_1_per_μm_eV": 2.52, "onset_above_band_gap_eV": 0.05, "onset_of_direct_absorption_at_10_per_μm_eV": 2.94, "direct_absorption_at_589_nm_per_μm": 0, "efficiency_of_an_ideal_solar_cell_0.5_μm_thick_by_direct_absorption_percent": 11.7}, "ground_state": {"method": "r²SCAN+U", "program": "dft", "energy_above_hull_meV_per_atom": 5, "magnetic_order": "antiferromagnetic"}, "notes_on_the_results": {"notes": ["Every transition is moved up by 1.31 eV, which makes the least direct gap 2.47 eV, as in HSE06. That is also its band gap.", "The transition across r²SCAN+U's least direct gap is weak: its Kane energy 2|p|²/m is 0.07 eV, as a mean over polarisations (0.06 across c and 0.09 along c). That is summed over the 2 transitions within about 0.03 eV of the lowest. The first transition at that point whose mean Kane energy is 1 eV or more lies 2.59 eV higher.", "Some polarisation reaches 1 per μm at 2.47 eV, and at 2.64 eV all of them do, a spread of 0.17 eV. By axis, it is first reached at 2.54 eV across c and 2.49 eV along c.", "Up to 9 eV, the mean ε₂, smoothed by 0.1 eV, has peaks of 3.9 at 4.3 eV, 3.7 at 5.2 eV and 8.1 at 7.4 eV.", "The mean index rises by 0.2372 from 656 to 486 nm, for an Abbe number of 6.3, which doesn't count, since the crystal absorbs at or near those wavelengths.", "Sunlight (AM1.5G) offers 6.6 mA/cm² above the band gap of 2.47 eV, of which a film 500 nm thick on a mirror, with no reflection at its front, absorbs 5.9. With only the radiative loss of a perfect absorber with that gap, a film's efficiency would be 11.7%. That is as uncertain as the absorption near the edge.", "The shift exceeds the gap that it corrects, so the strength of the absorption near the edge is uncertain. Where that absorption is strong, the index is uncertain too, even at long wavelengths. In a magnet one shift for all transitions is crude, and those within an ion's own shell, which colour many such crystals, are missing.", "The order of its spins splits polarisations that the given structure makes alike, so the spread of the onsets is unsure, and the birefringence may owe something to that order."]}, "run_times": {"this_property": ["HSE06 single point with band energies (30 atoms, 24 k-points, bands at 4 k-points, spin-polarised): 1.7 min on 16 vCPUs (Intel Xeon).", "r²SCAN+U single point with independent-particle optics (30 atoms, 108 k-points, 260 bands, k·p interpolation between the k-points, spin-polarised): 7.7 min on 16 vCPUs (Intel Xeon).", "r²SCAN+U single point with independent-particle optics (30 atoms, 108 k-points, 1 k-point for the optics, 77 empty bands, spin-polarised): 94 s on 16 vCPUs (Intel Xeon).", "Together these used 2.9 vCPU-hours."]}}